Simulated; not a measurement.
{"formula": "LaCo4Ga6", "space_group": "P-6m2", "property": "orbital make-up of the electronic states", "method": {"name": "r²SCAN, with Löwdin's projections of the states", "program": "our DFT code", "known_error": "In our tests on 61 crystals, our DFT code and VASP agreed within 0.05 eV on a centre and 1 point on a share nine times in ten, but another choice of orbitals often changes a share by 10 to 60% of itself, and typically moves a centre by 0.1 eV, or by 0.3 for an early metal's d and 0.7 for a metal's p."}, "notes": ["Our DFT code projects the states on free atoms' orbitals, made orthogonal by Löwdin's method, and our own script averages over energy, so counts and shares are approximate.", "A shell's centre is the mean energy of the middle 80% of its filled states, over all its element's atoms, and its marks are the means around their 10% and 90% points. Its count includes its share of the bonds, so a formally empty shell has one too.", "Energies are from the Fermi level, and states are counted down to −12 eV, or −17 for La 5d, Ga 4s and Ga 4p. A shell may have gaps between its marks, so its centre is a mean and needn't be a level. Weight in a distant band can pull a mark far out, and the centre too.", "Densities of states are of both spins, and are converged to about 5%, except beside narrow peaks and in dips. Those at the Fermi level are averaged over about 0.1 eV, so beside a steep edge they take in its tail.", "The rest of the states lies in shells that aren't named, such as most elements' outer s, or in no orbital, as between the atoms. Most metals' empty p shells aren't projected on, so their neighbours' counts and shares take in part of that weight.", "The d shell of La is wide enough to take in part of the neighbours' states, so its weight in the filled states and at the Fermi level can be too high.", "The f shell of La is empty in the free atom, so its count is mixed in from other states, and its weight in the filled states and at the Fermi level depends much on the projection.", "The remaining notes are on the crystal's structure and ground state.", "r²SCAN puts the magnetic metals Cr, Fe and Co too low in energy beside many of their compounds, so one that has been made can seem unstable, most of all where that element is among its competing phases.", "r²SCAN can give a metal moments that are too large, or that the real one lacks, and can choose the wrong order."], "caution": "The crystal's structure or ground state is in some doubt; see the notes after the results.", "structure": {"cell": {"a": 6.929, "c": 4.038}, "sites": [["La", "1a", 0, 0, 0], ["Co", "1c", "1/3", "2/3", 0], ["Co", "3k", 0.7809, 0.2191, 0.5], ["Ga", "3j", 0.5309, 0.4691, 0], ["Ga", "3k", 0.2018, 0.7982, 0.5]], "relaxed_in": "r²SCAN", "starting_structure": "a calculated one from the Alexandria database"}, "values": {"filled_shells": {"La 5d": {"electrons_per_atom": 2.3, "centre_eV": -2.61, "lower_mark_eV": -6.9, "upper_mark_eV": -0.5}, "La 4f": {"electrons_per_atom": 0.2, "centre_eV": -1.49, "lower_mark_eV": -4.5, "upper_mark_eV": -0.2}, "Co 3d": {"electrons_per_atom": 7.9, "centre_eV": -1.95, "lower_mark_eV": -3.8, "upper_mark_eV": -0.6}, "Ga 4s": {"electrons_per_atom": 1.1, "centre_eV": -6.55, "lower_mark_eV": -10.0, "upper_mark_eV": -2.4}, "Ga 4p": {"electrons_per_atom": 2.2, "centre_eV": -3.8, "lower_mark_eV": -8.6, "upper_mark_eV": -0.8}}, "states_at_the_fermi_level_per_eV_per_atom": 0.61, "mean_states_per_eV_per_atom_in_ranges_from_the_fermi_level": {"−1.5 to 0 eV": 0.99, "−0.3 to 0 eV": 0.65, "0 to 0.3 eV": 0.65, "0 to 1.5 eV": 0.49}, "shares_at_the_fermi_level_percent": {"Co 3d": 60, "Ga 4p": 23, "La 5d": 7, "Ga 4s": 4, "La 4f": 2, "the rest": 5}, "states_at_the_fermi_level_per_eV_per_atom_of_its_element": {"La 5d": 0.46, "La 4f": 0.11, "Co 3d": 1.0, "Ga 4s": 0.045, "Ga 4p": 0.26}}, "ground_state": {"method": "r²SCAN", "program": "our DFT code", "energy_above_hull_meV_per_atom": 146, "magnetic_order": "antiferromagnetic"}, "notes_on_the_results": {"notes": ["Within 1.5 eV of the Fermi level the density of states, per eV and atom and averaged over about 0.1 eV, is highest (1.33) at −1.10 eV. Within 1.5 eV of the Fermi level it is lowest (0.32) at +1.25 eV.", "The remaining notes are on the crystal's structure and ground state.", "In its magnetic order, a distortion strains the crystal by up to 0.5% and shifts atoms by up to 0.05 Å, which is averaged out in the structure that is given."]}, "run_times": {"this_property": ["Our DFT code, r²SCAN single point with density of states (22 atoms, 7×7×7 k-mesh, 13×13×13 k-mesh for the density of states, spin-polarised): 24 min on 32 vCPUs (Intel Xeon)."]}}